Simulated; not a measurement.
{"formula": "Ti4AlPN2", "space_group": "P-6m2", "property": "optical response and colour of a metal", "method": {"name": "r²SCAN", "program": "dft", "known_error": "In our tests on 21 metals, its reflectance near 633 nm missed the measured one by 4 percentage points in the median, but by 19 to 28 in copper, TiN and AuAl₂, and in an earlier test by 38 in VN."}, "notes": ["The spectrum is that of independent particles, without local fields or spin–orbit coupling. The free electrons' damping isn't calculated, but taken as 0.1 eV. The transitions between bands are smeared by 0.1 eV, and their lifetimes, which would smooth peaks and dips, are left out.", "A reflectance is a flat surface's at normal incidence, and the colour is that of its mirror reflection in daylight. They and ε are means over polarisations. The film is free-standing and has that mean ε, and the sunlight is AM1.5G. The sphere is far smaller than the wavelength, and a value for a range is a mean over photon energy. The dip is the lowest clear local minimum from 390 to 750 nm, and its place is only rough.", "The lowest plasmon is taken as the first energy at which ε₁ rises through zero with an ε₂ under 2, or under 5 if that zero is sharp. The strongest peak of energy loss can lie far higher. Over 8 eV ε₁ often grazes zero, so the plasmon can be many eV wide, and another zero could have counted. Its energy hasn't been tested against measurement."], "structure": {"cell": {"a": 3.064, "c": 12.442}, "sites": [["Ti", "2g", 0, 0, 0.362], ["Ti", "2h", "1/3", "2/3", 0.1785], ["Al", "1a", 0, 0, 0], ["P", "1d", "1/3", "2/3", 0.5], ["N", "2i", "2/3", "1/3", 0.2673]], "relaxed_in": "r²SCAN", "starting_structure": "a calculated one from the Open Quantum Materials Database"}, "values": {"unscreened_plasma_energy_of_free_electrons_eV": 2.89, "least_unscreened_plasma_energy_over_polarisations_eV": 2.83, "polarisation_of_plasmon_and_onset": "none, as they are those of the mean ε", "lowest_plasmon_eV": 16.49, "interband_onset_eV": null, "reflectance_percent": {"450 nm": 55, "550 nm": 54, "633 nm": 52, "650 nm": 51}, "permittivity_at_633_nm": {"ε1": 6.1, "ε2": 22}, "dip_in_reflectance": {"wavelength_nm": 670, "reflectance_percent": 51}, "interband_ε2": {"0.5 eV": 62, "0.75 eV": 44, "1 eV": 38, "1.25 eV": 30, "1.5 eV": 25, "2 eV": 22, "3 eV": 14, "5 eV": 8.5}, "colour_CIELAB": {"L*": 78, "a*": -2, "b*": -1, "C*": 2}, "sunlight_absorbed_by_an_opaque_piece_percent": 44, "daylight_through_a_10_nm_film_percent": 19, "width_of_hyperbolic_range_eV": 0.0, "absorption_of_a_small_sphere_in_water_um2_per_um3": {"400 to 700 nm": 14, "700 to 1350 nm": 5.0}, "mean_interband_ε2_from_800_to_2500_nm": 38}, "ground_state": {"method": "r²SCAN", "program": "dft", "energy_above_hull_meV_per_atom": 82, "magnetic_order": "none"}, "notes_on_the_results": {"notes": ["The free electrons' plasma energy is 2.89 eV (2.9 across c and 2.8 along c). The mean ε₁ first rises through zero at 0.36 eV, but with an ε₂ of 72 that is too damped to count as a plasmon. The lowest zero that is sharp, or has little loss, is the plasmon at 16.49 eV.", "Up to 8 eV, the mean ε₂ of the transitions between bands has a local peak of 10 at 4.6 eV. It is already over 1 at 0.3 eV, the lowest energy that is looked at, so no onset is given. A clear window, in which it stays under 1 just above the plasmon, is looked for only where the plasmon lies under 5 eV.", "At 633 nm, depending on the polarisation, it reflects 50% across c and 55% along c, a contrast of 4 points by the unrounded values.", "Between 0.5 and 5 eV, a small sphere of it in water absorbs with its most prominent peak at 3.96 eV, where its cross-section for each volume is 45 μm² per μm³ and ε is 0.03 + 6.6i for the polarisation that absorbs most. The sphere's plasmon needs ε₁ near −3.5 and a small ε₂.", "From 4.85 eV to 5.19 eV, ε₁ is negative for one polarisation and positive for another, and that is the widest of several such stretches. But to count as hyperbolic it has to be larger in size than ε₂ in both, and no such range is 0.05 eV wide. Within that stretch it comes nearest at 4.96 eV, where ε is 0.58 + 8.4i across c and −0.55 + 9.5i along c."]}, "run_times": {"this_property": ["r²SCAN single point with independent-particle optics (8 atoms, 784 k-points, 87 bands, k·p interpolation between the k-points): 65 s on 4 vCPUs (AMD EPYC)."]}}